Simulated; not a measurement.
{"title": "On bare α-Fe₂O₃(01-12), one Fe atom takes 2 hfac", "sort": "removal by an acid", "process": "A model of a step in thermal atomic layer etching. Materials and reagents are varied systematically, so this pair needn't be a known or workable etch.", "surface": "bare α-Fe₂O₃(01-12). The reacting atom is one of the top Fe atoms, chosen for its low coordination. It starts with 5 O as neighbours.", "notation": "Each energy is that of its equation's right side less the left, so it's negative where energy is released. What isn't in square brackets is a gas. hfac is hexafluoroacetylacetonate.", "series": [{"series": "On oxides, a metal atom takes 2 hfac", "what_changes": "the surface", "here": "bare α-Fe₂O₃(01-12)"}, {"series": "On bare α-Fe₂O₃(01-12), one Fe atom takes 2 of an anionic ligand", "what_changes": "the ligand", "here": "hfac"}, {"series": "On bare α-Fe₂O₃(01-12), one Fe atom takes one hfac after another", "what_changes": "their number", "here": 2}], "method": {"slab": "The slab was cut from the crystal, at r²SCAN+rVV10's lattice, as a stoichiometric and nonpolar one whose ending the learned potential PET-MAD chose. Both its sides were relaxed in r²SCAN+rVV10 before its lowest atoms were held. Its ions start in high spin, in an antiferromagnetic order. The searches for lower electronic states keep that order, and no Hubbard U is used. For this record DFT relaxed all but the 50 held atoms of the slab's 150 (Fe₆₀O₉₀), in a periodic cell of 11.36 by 11.91 Å at 86° (1.35 nm²) that is 30 Å high.", "dft": "Plane-wave PAW DFT in our DFT code, with a cutoff of 570 eV (around which the plane waves fade out), the Γ point alone, Gaussian smearing of 0.02 eV and a dipole correction. Each gas is one molecule in a box, at the same cutoff. Structures were converged on r²SCAN+rVV10's own forces, to 0.03 eV/Å unless a doubt says otherwise, by our optimiser, in which a learned potential only chooses the next point. Each energy is then a single point with a search for lower electronic states, magnetic ones included. The values in HSE06-D3(BJ), rev-vdW-DF2, RPBE and ωB97M-V are such single points on r²SCAN+rVV10's structures, and not those methods' own minima or saddles. RPBE has no dispersion term, so can put a state that dispersion binds, as it does a large adsorbed molecule, far too high.", "search": "Each changed surface was searched with the potential PET-MAD-S 1.6, learned from r²SCAN without spin, with D3(BJ) added, in 432 to 720 relaxations from random starts, short hot dynamics, ligands placed anew, hops of anions and hops of protons. That potential was shown Ga in place of Fe. The lowest forms were then annealed and ranked again by a second learned potential, for further starts. Only forms in which every ligand is whole and bonded to the reacting atom, and no other metal atom has moved by over 1.6 Å, were counted. Those counts include a deeper search, from new starts and with more moves of anions, for the surface with 1 hfac on its Fe atom and 1 H on its O atoms and the surface with 2 hfac on its Fe atom and 2 H on its O atoms. More starts were then made from these states' forms and their relatives' (with other ligands, or more or fewer, on this slab or a like one), and most were first relaxed and ranked with a second learned potential. Such a start led DFT to the given form of [the surface with 2 hfac on its Fe atom and 2 H on its O atoms]. This record's counts and times leave out that ranking, and the starts that weren't kept. Molecules' shapes and spins were searched with the learned potential OrbMol-v2. DFT relaxed the lowest one or few of each, and its own lowest is given. A lower form may exist."}, "known_errors": ["This sort missed our check against whether acetylacetone etches oxide powders continuously, a little or not at all, which tests only an order. Over 9 cases, the energy of an atom's whole removal from one flat face in r²SCAN+rVV10 put 7 of 20 like pairs (35%) in the measured order, where the mark was 75% and chance gives 50%. So these energies alone don't tell which oxides an acid etches. No other acid was tested. Split afterwards, 4 of 6 pairs of one valence were right, but only 3 of the other 14. The likely reason is that these energies lack the entropy of the gas that is used up, and so favour a metal that takes more ligands.", "A search with twice the effort and another seed led DFT to a form of one of the changed surfaces over 0.1 eV lower in 11 of 46 repeated cases (by up to 1.33 eV). Those repeats were made without any deeper search. On halides, slabs with 1.5 to 2.1 times the atoms changed 12 cases' energies by 0.076 eV on average (2.1% of their mean size), and by at most 0.22. VASP, on the same structures and where it found the same total moments, changed 26 cases' energies by 0.035 eV on average (1.3% of their mean size), and by at most 0.18. A finer k-mesh changed 24 cases' energies by 0.007 eV on average (0.2% of their mean size), and by at most 0.08.", "With two or more ligands on the atom, one search alone can miss a far lower form. ", "Molecules and crystals passed our check of the changes between like cases, against measured or tabulated enthalpies, which include the vibrations that these energies lack. r²SCAN+rVV10's mean errors, with their shares of the enthalpies' mean size, were 0.17 eV (5%) for 19 sublimations of halides, 0.10 eV (9%) for 13 gaseous dimers and adducts, 0.31 eV (33%) for 9 gas reactions that each exchange two to four F for Cl (half of it from InF₃ alone) and 0.33 eV (35%) for 4 reactions that form gaseous acetylacetonates. In the first two groups its values mostly lie above the enthalpies. On r²SCAN+rVV10's structures the four shares were 4, 8, 50 and 52% in HSE06-D3(BJ); 11, 10, 39 and 46% in rev-vdW-DF2; 43, 42, 41 and 53% in RPBE; 4, 5, 35 and 24% in ωB97M-V.", "Energies are electronic ones, extrapolated to no smearing, with no zero-point, thermal or entropy terms and no spin–orbit coupling. They hold for this slab and coverage, and the slab's size wasn't varied for this case.", "These are differences between minima. No barrier was calculated, nor any decomposition of the ligands, and each gas is the one written molecule, though some would condense or form larger ones."], "doubts": ["Some of these results are doubtful; see the notes after them."], "values": [{"quantity": "energy to take up the last ligand from its acid", "definition": "[the surface with 1 hfac on its Fe atom and 1 H on its O atoms] + Hhfac → [the surface with 2 hfac on its Fe atom and 2 H on its O atoms]", "eV": {"r²SCAN+rVV10": -1.46, "HSE06-D3(BJ)": -1.32, "rev-vdW-DF2": -0.8, "RPBE": 0.43, "ωB97M-V": -1.76}, "agreement": "The 4 methods with dispersion agree on the sign, and span 0.96 eV, or 66% of r²SCAN+rVV10's value. RPBE, without dispersion, has the opposite sign to r²SCAN+rVV10."}], "notes": ["In the search for the surface with 2 hfac on its Fe atom and 2 H on its O atoms, the learned potential met a form 0.76 eV below the given one, in which a ligand was no longer bonded to the reacting atom, and which DFT didn't calculate. That form was passed over, so the state may be metastable.", "With 2 hfac, the Fe atom has moved 2.1 Å from its site, and is already partly removed.", "HSE06-D3(BJ)'s values are less sure, since the program warned of the starting surface, the surface with 1 hfac on its Fe atom and 1 H on its O atoms and the surface with 2 hfac on its Fe atom and 2 H on its O atoms (dispersion reference change).", "D3's coefficients for Fe switch near these structures, by a step of about 0.18 eV for each such atom, so HSE06-D3(BJ)'s values, and any that build on them, are less sure."], "states": {"about": "All of these are r²SCAN+rVV10's, unless a key names another method. An atom's number is its place in the cell, and a bonded neighbour is any atom within about 1.3 times the sum of the covalent radii. Atoms' moments are Hirshfeld's. A slab's gap and edges are those of the whole thin slab at its k-points, surface states and underside included, so they aren't the material's own. The dipole is the whole cell's, and is positive where its positive end is on top. Numbers differ from state to state. Positions are those of the reacting atom, its ligands and their bonded neighbours, or of the atoms around a vacancy, with the vacuum along +z.", "each": [{"state": "the starting surface", "formula": "Fe₆₀O₉₀", "bonded_neighbours_Å": {"Fe35": "O137 1.84, O134 1.89, O103 1.97, O101 1.98, O102 2.18"}, "bonds_that_tie_it_to_the_surface_Å": {"Fe35": [1.84, 1.89, 1.97, 1.98, 2.18]}, "bader_charges_e": {"Fe35": 1.76}, "moments_muB": {"cell": 0.0, "Fe35": -3.85, "sizes on the other Fe": "3.85 to 3.90"}, "gap_eV": {"r²SCAN+rVV10": 1.35, "HSE06-D3(BJ)": 3.24}, "band_edges_from_the_vacuum_eV": {"r²SCAN+rVV10": {"highest_filled": -5.79, "lowest_empty": -4.45}, "HSE06-D3(BJ)": {"highest_filled": -6.78, "lowest_empty": -3.55}}, "dipole_e_Å": 0.01, "positions_Å": "Fe35 8.18 10.28 15.08; O101 9.91 11.05 14.50; O102 9.13 8.40 14.50; O103 7.46 10.23 13.24; O134 6.82 9.03 15.50; O137 7.30 11.84 15.50"}, {"state": "the surface with 1 hfac on its Fe atom and 1 H on its O atoms", "formula": "Fe₆₀C₅H₂O₉₂F₆", "other_starts_relaxed_by_dft_lie_higher_by_eV": [0.0, 0.12], "bonded_neighbours_Å": {"Fe35": "O137 1.85, O101 1.94, O151 1.99, O134 2.09, O103 2.10, O102 2.19", "H165": "O134 0.97"}, "bonds_that_tie_it_to_the_surface_Å": {"Fe35": [1.85, 1.94, 2.09, 2.1, 2.19]}, "ligands'_bonds_to_metal_atoms_Å": ["hfac: O151–Fe35 1.99, O163–Fe36 2.02"], "rise_from_its_starting_place_Å": 0.15, "bader_charges_e": {"Fe35": 1.85, "O151": -1.22, "O163": -1.23, "sum over the ligands": -0.78}, "moments_muB": {"cell": 0.0, "Fe35": -3.94, "sizes on the other Fe": "3.84 to 3.91"}, "gap_eV": {"r²SCAN+rVV10": 1.24, "HSE06-D3(BJ)": 3.0}, "dipole_e_Å": -0.04}, {"state": "the surface with 2 hfac on its Fe atom and 2 H on its O atoms", "formula": "Fe₆₀C₁₀H₄O₉₄F₁₂", "other_starts_relaxed_by_dft_lie_higher_by_eV": [0.31, 0.31, 0.32, 0.34, 0.47], "bonded_neighbours_Å": {"Fe35": "O137 1.87, O101 1.96, O135 2.02, O167 2.03, O179 2.07", "H151": "O134 0.97", "H152": "O133 0.97"}, "bonds_that_tie_it_to_the_surface_Å": {"Fe35": [1.87, 1.96, 2.02]}, "ligands'_bonds_to_metal_atoms_Å": ["hfac: O153–Fe33 2.08, O153–Fe35 2.31, O165–Fe38 1.99", "hfac: O167–Fe35 2.03, O179–Fe35 2.07"], "rise_from_its_starting_place_Å": 1.14, "bader_charges_e": {"Fe35": 1.85, "O153": -1.26, "O165": -1.22, "O167": -1.19, "O179": -1.2, "sum over the ligands": -1.54}, "moments_muB": {"cell": 0.0, "Fe35": -4.01, "sizes on the other Fe": "3.84 to 3.95"}, "gap_eV": {"r²SCAN+rVV10": 1.21, "HSE06-D3(BJ)": 2.81}, "band_edges_from_the_vacuum_eV": {"r²SCAN+rVV10": {"highest_filled": -5.77, "lowest_empty": -4.56}, "HSE06-D3(BJ)": {"highest_filled": -6.76, "lowest_empty": -3.95}}, "dipole_e_Å": -0.02, "positions_Å": "Fe33 12.02 11.47 15.15; Fe35 9.07 11.76 16.22; Fe38 10.85 15.00 15.24; O101 10.03 11.20 14.61; O133 11.69 9.40 15.60; O134 6.69 9.00 15.64; O135 9.32 13.66 15.55; O137 7.32 11.85 15.58; H151 6.99 9.93 15.67; H152 11.01 9.28 16.28; O153 11.23 11.90 17.03; C154 11.94 12.04 18.08; C155 11.90 10.85 19.04; F156 12.79 10.94 20.03; F157 12.12 9.69 18.40; F158 10.67 10.77 19.60; C159 12.71 13.13 18.41; C160 12.59 14.38 17.78; C161 13.59 15.47 18.24; F162 14.81 14.99 18.47; F163 13.15 16.06 19.35; F164 13.70 16.45 17.30; O165 11.69 14.76 17.02; H166 13.40 13.04 19.24; O167 8.45 12.39 18.04; C168 7.61 11.71 18.68; C169 6.64 12.57 19.52; F170 7.31 13.42 20.30; F171 5.83 11.83 20.30; F172 5.87 13.29 18.69; C173 7.46 10.33 18.68; C174 8.32 9.52 17.94; C175 8.27 8.02 18.25; F176 7.04 7.52 18.24; F177 8.80 7.79 19.45; F178 9.01 7.31 17.36; O179 9.18 9.90 17.10; H180 6.72 9.87 19.33"}, {"state": "Hhfac", "formula": "C₅H₂O₂F₆", "bonded_neighbours_Å": {"H1": "O14 1.01"}, "bader_charges_e": {"H1": 0.65, "O14": -1.16}}]}, "notes_on_the_results": {"doubts": ["In the surface with 2 hfac on its Fe atom and 2 H on its O atoms the ligands come within 3.0 Å of their periodic images, so its energy is that of a crowded layer."]}, "run_times": ["r²SCAN+rVV10 relaxation in our DFT code, with the learned potential PET-MAD choosing the steps, 10 runs (150 to 180 atoms): 288 to 1,533 s each on 16 vCPUs (AMD EPYC, AMD EPYC 9755, Intel Xeon).", "r²SCAN+rVV10 single point in our DFT code, with a search for lower electronic states, 10 runs (150 to 180 atoms): 230 to 1,128 s each on 16 vCPUs (AMD EPYC, AMD EPYC 9755, Intel Xeon, Intel Xeon Platinum 8259CL).", "search for low forms with the learned potential PET-MAD and D3(BJ), 6 runs (152 to 180 atoms): 2,259 to 7,585 s each on 16 vCPUs (AMD EPYC, Intel Xeon).", "search for low forms with the learned potential PET-MAD and D3(BJ) (150 atoms): 2,858 s on 32 vCPUs (AMD EPYC).", "rev-vdW-DF2 single point in our DFT code, with a search for lower electronic states, 3 runs (150 to 180 atoms): 80 to 282 s each on 16 vCPUs (AMD EPYC, AMD EPYC 9755).", "RPBE single point in our DFT code, with a search for lower electronic states, 3 runs (150 to 180 atoms): 80 to 440 s each on 16 vCPUs (AMD EPYC, AMD EPYC 9755).", "HSE06-D3(BJ) single point in our DFT code, with a search for lower electronic states (150 atoms): 29 s on one H200.", "ωB97M-V single point in our DFT code, with a search for lower electronic states, 3 runs (150 to 180 atoms): 61 to 116 s each on one H100.", "anneals by molecular dynamics, and relaxations with a learned potential, and not DFT, 2 runs (165 to 180 atoms): 136 to 147 s each on one shared H100.", "HSE06-D3(BJ) single point in our DFT code, with a search for lower electronic states, 2 runs (165 to 180 atoms): 30 to 35 s each on one H100.", "search for a molecule's low forms with the learned potential OrbMol-v2 (15 atoms): 82 s on 8 vCPUs (AMD EPYC).", "r²SCAN+rVV10 relaxation of a molecule in our DFT code, with the learned potential OrbMol-v2 choosing the steps (15 atoms): 27 s on 16 vCPUs (AMD EPYC).", "r²SCAN+rVV10 single point of a molecule in our DFT code, with a search for lower electronic states (15 atoms): 29 s on 16 vCPUs (AMD EPYC).", "rev-vdW-DF2 single point of a molecule in our DFT code, with a search for lower electronic states (15 atoms): 20 s on 16 vCPUs (AMD EPYC).", "RPBE single point of a molecule in our DFT code, with a search for lower electronic states (15 atoms): 13 s on 16 vCPUs (AMD EPYC).", "HSE06-D3(BJ) single point of a molecule in our DFT code, with a search for lower electronic states (15 atoms): 19 s on one H200.", "ωB97M-V single point of a molecule in our DFT code, with a search for lower electronic states (15 atoms): 22 s on one H200."]}